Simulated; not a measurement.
{"material": "ErS on GaN(10-10)", "family": "contacts to nitride semiconductors", "design": {"semiconductor": "GaN", "face": "(10-10)", "contact": "ErS"}, "name": "ErS on GaN(10-10)", "semiconductor": "GaN", "semiconductor_face": "(10-10)", "contact": "ErS", "contact_structure": "relaxed from COD 1527342", "contact_space_group": "Fm-3m", "spin": "none, so any magnetic order is left out", "terminating_element": null, "segregated_element": null, "method": "Periodic cells of alternating semiconductor and contact, each with two interfaces and its own orientation of the contact, which takes the strain. The learned potential PET-MAD chose each cell's endings and arrangement. Our DFT code then relaxed all but the semiconductor's middle in r²SCAN (PAW, 480 eV). A barrier joins r²SCAN's Fermi level to the bulk's HSE06 band edges through the electrostatic potential in that middle, with spin–orbit coupling in the valence edge. It and the interface energy are means of the cell's two interfaces. The interface energy is against the bulk semiconductor and the strained contact, whose strain energy is the learned potential's, at the chemical potentials given, which are in the middle of any range that is left free, and against the pure element for any added atoms. That with no reservoir has each cell at the potentials that favour it least, of those that the two crystals allow. A relaxation has settled once its forces are under 0.12 eV/Å and the next step promises under 0.03 eV, or once they are under 0.35 eV/Å and two steps have gained under 0.03 eV.", "check_against_measurements": {"summary": "This method failed its comparison with measurements on such contacts. Against published electron barriers of 13 contacts on GaN and AlN, it was 1.16 eV off (root mean square), though studies of n-type and p-type layers differ by more than that among themselves. Within one study, the difference between two contacts was 1.00 eV off, which is worse than the 0.42 eV of predicting none. AlGaN₂, BN, most compounds and interface energies are unchecked. That comparison came before the search was made to favour stoichiometric faces, and a rerun of most of its cases was still worse than predicting none. The calculated gaps of GaN and AlN are 3.15 and 5.61 eV, against a measured 3.43 (Liu et al., MRS Proceedings) and 6.02 (Physical Review B 82, 075208, 2010). So these values are this method's, and aren't known to be a real contact's.", "properties": {}}, "known_limit": "Where our DFT code holds a lanthanide's 4f shell in the core, it uses pslibrary's PAW files with an added f projector. That projector was set by agreement with VASP, so a repeat in VASP isn't wholly independent.", "notes": ["with one cell, the barrier is that of the arrangement found, and another search could give a different one", "the 4f electrons of Er are held in the core, as for a trivalent atom", "every interface is clean and at 0 K; the search lets the outer 3 to 4 Å of each crystal mix, which for a reactive metal can take up most or all of the contact, as that may be only 11 Å thick", "the search is short and can miss the lowest arrangement, and the barriers have no image lowering or band bending", "the k-mesh is shifted to leave out the zone's centre, so states at a band's very edge aren't sampled; a negative barrier means that the Fermi level lies in the band, and its size is rough", "VASP supplied the band edges' small steps from the k-mesh to the true extrema, and the spin–orbit shift", "the learned potential was given Y in place of Er", "in choosing the cells, any more or less N than a stoichiometric face has was priced at whichever end of the semiconductor's range of chemical potentials favours it least"], "electron_barrier_eV": 0.92, "hole_barrier_eV": 2.23, "hse06_band_gap_eV": 3.15, "interface_energy_J_per_m2": 0.25, "interface_energy_with_no_reservoir_J_per_m2": 0.87, "values_are": "means over the cells", "cells_without_a_result": 0, "barrier_standard_error_eV": 0.47, "barrier_standard_error_is": "from the difference between a cell's two interfaces", "chemical_potentials_against_the_elements_eV": {"Ga": -0.65, "N": -0.65, "Er": -2.24, "S": -2.24}, "cells": [{"contact_face": "(311)", "contact_strains_percent": [-4.3, -6.0], "area_angstrom2": 66.2, "formula": "Er21Ga62N63S23", "electron_barrier_eV": 0.92, "hole_barrier_eV": 2.23, "interface_energy_J_per_m2": 0.25, "rough_electron_barriers_at_the_semiconductors_upper_and_lower_faces_from_the_field_in_its_middle_eV": [0.45, 1.39], "k_mesh": [4, 4, 1], "largest_force_eV_per_angstrom": 0.073, "relaxation_settled": true, "thickest_mixed_layer_angstrom": 0.0, "contact_atoms": 44, "contact_atoms_over_3.6_angstrom_from_the_semiconductors": 31, "structure_from_the_learned_potential": {"lattice_angstrom": [[-6.377, 0.0, 0.0], [-3.188, -10.388, 0.0], [-1.448, 0.919, 36.451]], "species": ["Er", "Er", "Er", "S", "S", "S", "S", "S", "Er", "Er", "Er", "N", "N", "N", "N", "Ga", "Ga", "Ga", "Ga", "Ga", "N", "N", "N", "N", "Ga", "Ga", "N", "Ga", "N", "Ga", "N", "N", "Ga", "Ga", "N", "N", "N", "N", "Ga", "Ga", "Ga", "Ga", "Ga", "N", "Ga", "N", "Ga", "N", "Ga", "N", "Ga", "N", "Ga", "N", "Ga", "N", "Ga", "N", "Ga", "N", "Ga", "N", "Ga", "N", "Ga", "N", "Ga", "N", "Ga", "N", "Ga", "N", "Ga", "N", "Ga", "N", "Ga", "N", "Ga", "N", "Ga", "N", "Ga", "N", "Ga", "N", "Ga", "N", "Ga", "N", "Ga", "N", "Ga", "N", "Ga", "N", "Ga", "N", "Ga", "N", "Ga", "N", "Ga", "N", "Ga", "N", "Ga", "Ga", "Ga", "Ga", "N", "N", "N", "N", "N", "N", "Ga", "Ga", "Ga", "N", "N", "Ga", "Ga", "Ga", "N", "N", "N", "Ga", "Ga", "N", "Ga", "Ga", "N", "N", "N", "Ga", "S", "Er", "Er", "Er", "S", "S", "S", "S", "S", "Er", "Er", "Er", "S", "S", "S", "Er", "Er", "Er", "S", "S", "S", "Er", "Er", "Er", "S", "S", "S", "Er", "Er", "Er", "S", "S", "S"], "cartesian_positions_angstrom": [[-5.329, -2.11, -14.911], [-4.33, -5.524, -14.54], [-3.322, -9.086, -14.462], [-3.055, -3.301, -13.898], [-4.324, 0.068, -13.689], [-2.176, -6.807, -13.608], [-5.704, -5.064, -12.279], [-4.597, -9.894, -12.194], [-6.348, -7.78, -12.032], [-3.122, -1.631, -11.93], [-1.633, -5.111, -10.671], [-7.84, -7.336, -10.307], [-4.721, -1.908, -10.22], [-1.663, -2.042, -10.18], [-4.834, -7.249, -10.16], [-4.889, -5.331, -10.045], [-1.491, -0.087, -9.956], [-4.759, -0.103, -9.708], [-3.15, -7.776, -9.347], [-6.366, -2.623, -9.297], [-3.31, -4.578, -9.277], [-6.421, -4.552, -9.202], [-6.305, -9.769, -9.162], [-3.156, -9.743, -9.124], [-3.22, -2.659, -9.122], [-6.362, -7.79, -9.1], [-3.172, -7.174, -7.448], [-3.208, -5.222, -7.392], [-6.372, -1.97, -7.42], [-6.405, -5.181, -7.356], [-3.197, -1.974, -7.34], [-6.379, -7.146, -7.323], [-3.159, -0.03, -7.251], [-6.374, -0.024, -7.25], [-1.626, -4.563, -6.461], [-4.793, -4.573, -6.452], [-7.956, -9.749, -6.424], [-4.77, -9.74, -6.408], [-4.753, -7.774, -6.444], [-1.582, -2.618, -6.44], [-7.987, -7.782, -6.435], [-4.801, -2.625, -6.429], [-1.599, -5.193, -4.594], [-7.976, -7.15, -4.609], [-4.782, -5.196, -4.592], [-4.776, -7.152, -4.613], [-7.969, -10.392, -4.568], [-4.787, -1.957, -4.613], [-4.781, -10.392, -4.561], [-1.591, -1.958, -4.618], [-3.188, -7.789, -3.682], [-3.188, -9.746, -3.682], [-6.377, -7.789, -3.682], [-6.377, -9.746, -3.682], [-6.377, -2.595, -3.682], [-6.377, -4.552, -3.682], [-3.188, -2.595, -3.682], [-3.188, -4.552, -3.682], [-6.377, -5.192, -1.841], [-6.377, -7.148, -1.841], [-3.188, -5.192, -1.841], [-3.188, -7.148, -1.841], [-6.377, -10.386, -1.841], [-3.188, -1.955, -1.841], [-3.188, -10.386, -1.841], [-6.377, -1.955, -1.841], [-7.971, -7.789, -0.92], [-7.971, -9.746, -0.92], [-4.783, -7.789, -0.92], [-4.783, -9.746, -0.92], [-4.783, -2.595, -0.92], [-4.783, -4.552, -0.92], [-1.594, -2.595, -0.92], [-1.594, -4.552, -0.92], [-4.783, -5.192, 0.92], [-4.783, -7.148, 0.92], [-1.594, -5.192, 0.92], [-7.971, -7.148, 0.92], [-4.783, -10.386, 0.92], [-1.594, -1.955, 0.92], [-7.971, -10.386, 0.92], [-4.783, -1.955, 0.92], [-6.377, -7.789, 1.841], [-6.377, -9.746, 1.841], [-3.188, -7.789, 1.841], [-3.188, -9.746, 1.841], [-3.188, -2.595, 1.841], [-3.188, -4.552, 1.841], [-6.377, -2.595, 1.841], [-6.377, -4.552, 1.841], [-3.188, -5.192, 3.682], [-3.188, -7.148, 3.682], [-6.377, -5.192, 3.682], [-6.377, -7.148, 3.682], [-3.188, -10.386, 3.682], [-6.377, -1.955, 3.682], [-6.377, -10.386, 3.682], [-3.188, -1.955, 3.682], [-4.785, -7.79, 4.589], [-4.786, -9.745, 4.604], [-7.972, -7.791, 4.583], [-7.965, -9.747, 4.607], [-1.594, -2.587, 4.596], [-1.593, -4.545, 4.6], [-4.777, -2.591, 4.598], [-4.789, -4.55, 4.61], [-7.972, -5.182, 6.412], [-1.592, -0.007, 6.428], [-4.809, -5.194, 6.432], [-4.759, -0.004, 6.436], [-7.984, -7.137, 6.429], [-4.804, -7.147, 6.438], [-1.573, -1.964, 6.444], [-4.761, -1.958, 6.454], [-3.207, -4.506, 7.317], [-3.173, -9.732, 7.311], [-6.405, -7.81, 7.328], [-3.195, -7.786, 7.327], [-6.347, -2.606, 7.364], [-6.364, -9.76, 7.402], [-6.391, -4.577, 7.412], [-3.169, -2.537, 7.404], [-3.149, -5.187, 9.063], [-6.391, -0.0, 9.096], [-6.343, -1.958, 9.166], [-3.22, -7.118, 9.169], [-6.465, -7.22, 9.194], [-6.559, -5.286, 9.217], [-3.073, 0.056, 9.282], [-3.066, -1.905, 9.266], [-4.827, -7.81, 9.977], [-1.503, -2.651, 10.072], [-4.65, -9.69, 10.153], [-1.685, -4.592, 10.194], [-8.013, -9.945, 10.239], [-7.964, -7.846, 10.323], [-4.824, -4.608, 10.594], [-4.746, -1.916, 10.729], [-2.749, -5.765, 11.954], [-3.138, -9.529, 12.086], [-0.773, -1.825, 12.211], [-4.916, -7.444, 12.359], [-4.166, -0.391, 13.734], [-3.102, -4.036, 14.023], [-8.415, -7.327, 14.116], [-1.965, -1.722, 14.559], [-6.124, -8.513, 14.486], [-7.311, -5.159, 15.16], [-4.031, -9.832, 15.487], [-5.134, -6.43, 15.853], [-6.147, -2.89, 15.638], [-2.96, -7.65, 16.714], [-4.027, -4.174, 16.652], [-5.031, -0.657, 16.444], [-2.826, -1.904, 17.267], [-7.064, -8.836, 17.339], [-1.865, -5.411, 17.602], [-4.901, -10.087, 18.223], [-6.045, -6.643, 18.485], [-7.047, -3.148, 18.281], [-4.901, -4.407, 19.28], [-5.88, -0.904, 19.054], [-3.867, -7.888, 19.341], [-3.697, -2.151, 19.894], [-7.984, -9.087, 20.025], [-2.718, -5.654, 20.174], [-6.967, -6.889, 21.215], [-1.573, -3.412, 20.886], [-2.613, 0.055, 20.851]]}, "structure_relaxed_in_r2scan": {"lattice_angstrom": [[-6.377, 0.0, 0.0], [-3.188, -10.388, 0.0], [-1.511, 0.867, 36.12]], "species": ["Er", "Er", "Er", "S", "S", "S", "S", "S", "Er", "Er", "Er", "N", "N", "N", "N", "Ga", "Ga", "Ga", "Ga", "Ga", "N", "N", "N", "N", "Ga", "Ga", "N", "Ga", "N", "Ga", "N", "N", "Ga", "Ga", "N", "N", "N", "N", "Ga", "Ga", "Ga", "Ga", "Ga", "N", "Ga", "N", "Ga", "N", "Ga", "N", "Ga", "N", "Ga", "N", "Ga", "N", "Ga", "N", "Ga", "N", "Ga", "N", "Ga", "N", "Ga", "N", "Ga", "N", "Ga", "N", "Ga", "N", "Ga", "N", "Ga", "N", "Ga", "N", "Ga", "N", "Ga", "N", "Ga", "N", "Ga", "N", "Ga", "N", "Ga", "N", "Ga", "N", "Ga", "N", "Ga", "N", "Ga", "N", "Ga", "N", "Ga", "N", "Ga", "N", "Ga", "N", "Ga", "Ga", "Ga", "Ga", "N", "N", "N", "N", "N", "N", "Ga", "Ga", "Ga", "N", "N", "Ga", "Ga", "Ga", "N", "N", "N", "Ga", "Ga", "N", "Ga", "Ga", "N", "N", "N", "Ga", "S", "Er", "Er", "Er", "S", "S", "S", "S", "S", "Er", "Er", "Er", "S", "S", "S", "Er", "Er", "Er", "S", "S", "S", "Er", "Er", "Er", "S", "S", "S", "Er", "Er", "Er", "S", "S", "S"], "cartesian_positions_angstrom": [[-5.376, -2.158, -14.936], [-4.382, -5.578, -14.435], [-3.395, -9.167, -14.398], [-3.177, -3.319, -13.886], [-4.333, 0.001, -13.961], [-2.212, -6.911, -13.695], [-5.783, -5.194, -12.282], [-4.646, -9.867, -12.222], [-6.582, -7.967, -11.876], [-3.26, -1.529, -11.866], [-1.603, -5.045, -10.579], [-7.867, -7.218, -10.188], [-4.728, -1.925, -10.226], [-1.688, -2.005, -10.187], [-4.861, -7.24, -10.115], [-4.895, -5.334, -10.036], [-1.507, -0.045, -9.928], [-4.734, 0.154, -10.242], [-3.175, -7.787, -9.327], [-6.339, -2.547, -9.33], [-3.309, -4.563, -9.251], [-6.411, -4.505, -9.177], [-6.301, -9.748, -9.109], [-3.105, -9.747, -9.167], [-3.262, -2.613, -9.145], [-6.356, -7.795, -9.038], [-3.183, -7.163, -7.406], [-3.21, -5.213, -7.398], [-6.376, -1.957, -7.411], [-6.403, -5.157, -7.353], [-3.2, -1.965, -7.328], [-6.382, -7.114, -7.266], [-3.174, -0.014, -7.309], [-6.336, -0.002, -7.338], [-1.629, -4.546, -6.45], [-4.79, -4.554, -6.438], [-7.952, -9.737, -6.412], [-4.753, -9.746, -6.42], [-4.756, -7.786, -6.436], [-1.584, -2.594, -6.459], [-7.993, -7.778, -6.428], [-4.804, -2.604, -6.444], [-1.6, -5.188, -4.609], [-7.977, -7.143, -4.585], [-4.782, -5.194, -4.606], [-4.776, -7.149, -4.59], [-7.971, -10.39, -4.59], [-4.787, -1.957, -4.597], [-4.777, -10.391, -4.595], [-1.591, -1.959, -4.603], [-3.188, -7.789, -3.682], [-3.188, -9.746, -3.682], [-6.377, -7.789, -3.682], [-6.377, -9.746, -3.682], [-6.377, -2.595, -3.682], [-6.377, -4.552, -3.682], [-3.188, -2.595, -3.682], [-3.188, -4.552, -3.682], [-6.377, -5.192, -1.841], [-6.377, -7.148, -1.841], [-3.188, -5.192, -1.841], [-3.188, -7.148, -1.841], [-6.377, -10.386, -1.841], [-3.188, -1.955, -1.841], [-3.188, -10.386, -1.841], [-6.377, -1.955, -1.841], [-7.971, -7.789, -0.92], [-7.971, -9.746, -0.92], [-4.783, -7.789, -0.92], [-4.783, -9.746, -0.92], [-4.783, -2.595, -0.92], [-4.783, -4.552, -0.92], [-1.594, -2.595, -0.92], [-1.594, -4.552, -0.92], [-4.783, -5.192, 0.92], [-4.783, -7.148, 0.92], [-1.594, -5.192, 0.92], [-7.971, -7.148, 0.92], [-4.783, -10.386, 0.92], [-1.594, -1.955, 0.92], [-7.971, -10.386, 0.92], [-4.783, -1.955, 0.92], [-6.377, -7.789, 1.841], [-6.377, -9.746, 1.841], [-3.188, -7.789, 1.841], [-3.188, -9.746, 1.841], [-3.188, -2.595, 1.841], [-3.188, -4.552, 1.841], [-6.377, -2.595, 1.841], [-6.377, -4.552, 1.841], [-3.188, -5.192, 3.682], [-3.188, -7.148, 3.682], [-6.377, -5.192, 3.682], [-6.377, -7.148, 3.682], [-3.188, -10.386, 3.682], [-6.377, -1.955, 3.682], [-6.377, -10.386, 3.682], [-3.188, -1.955, 3.682], [-4.786, -7.791, 4.59], [-4.785, -9.746, 4.601], [-7.973, -7.793, 4.588], [-7.964, -9.748, 4.605], [-1.594, -2.589, 4.602], [-1.592, -4.547, 4.598], [-4.777, -2.593, 4.603], [-4.79, -4.551, 4.609], [-7.971, -5.186, 6.418], [-1.589, -0.009, 6.43], [-4.811, -5.197, 6.438], [-4.758, -0.007, 6.44], [-7.986, -7.14, 6.428], [-4.806, -7.148, 6.432], [-1.572, -1.964, 6.445], [-4.759, -1.959, 6.453], [-3.204, -4.507, 7.31], [-3.171, -9.731, 7.304], [-6.405, -7.815, 7.333], [-3.202, -7.786, 7.332], [-6.344, -2.615, 7.373], [-6.361, -9.763, 7.394], [-6.394, -4.584, 7.413], [-3.168, -2.542, 7.412], [-3.155, -5.178, 9.066], [-6.397, -0.018, 9.096], [-6.333, -1.968, 9.164], [-3.236, -7.11, 9.16], [-6.467, -7.224, 9.191], [-6.56, -5.294, 9.234], [-3.063, 0.049, 9.285], [-3.065, -1.914, 9.266], [-4.833, -7.826, 10.001], [-1.497, -2.662, 10.088], [-4.64, -9.703, 10.146], [-1.69, -4.608, 10.198], [-8.007, -9.953, 10.205], [-7.995, -7.88, 10.269], [-4.824, -4.571, 10.571], [-4.75, -1.887, 10.708], [-2.802, -5.789, 11.904], [-3.098, -9.524, 12.1], [-0.737, -1.798, 12.159], [-4.893, -7.472, 12.32], [-4.103, -0.432, 13.586], [-3.023, -4.049, 13.885], [-8.324, -7.375, 13.918], [-1.937, -1.761, 14.484], [-6.099, -8.589, 14.487], [-7.245, -5.226, 14.975], [-3.947, -9.891, 15.225], [-5.068, -6.458, 15.617], [-6.116, -2.968, 15.459], [-2.948, -7.716, 16.44], [-3.995, -4.263, 16.45], [-5.035, -0.735, 16.25], [-2.843, -1.986, 17.082], [-7.073, -8.913, 17.081], [-1.856, -5.493, 17.337], [-4.9, -10.156, 17.92], [-6.045, -6.71, 18.129], [-7.067, -3.236, 18.013], [-4.96, -4.496, 19.036], [-5.932, -1.003, 18.783], [-3.9, -7.975, 19.032], [-3.781, -2.231, 19.649], [-8.024, -9.177, 19.662], [-2.776, -5.75, 19.841], [-6.998, -6.97, 20.781], [-1.648, -3.523, 20.541], [-2.678, -0.034, 20.472]]}}], "notes_on_the_results": {"notes": ["the search could add or remove atoms at the chemical potentials given, as if from a reservoir, and the interface energy includes what that gained; had the two crystals been their only source, with pure elements left over, the same cells would give 0.87 J/m², or less if those elements reacted in turn"]}, "run_times": ["structure search with the learned potential PET-MAD (169 atoms): 661 s on 16 vCPUs (AMD EPYC).", "r²SCAN relaxation in our DFT code (169 atoms): 569 s on 16 vCPUs (Intel Xeon).", "r²SCAN single point in our DFT code (169 atoms): 1,240 s on 16 vCPUs (AMD EPYC)."]}